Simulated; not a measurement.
{"formula": "LiH2At", "space_group": "Cmcm", "property": "band gap", "method": {"name": "HSE06, without phonons or spin–orbit coupling, but for the values that name the coupling", "program": "dft", "known_error": "We have no test against measurement on compounds of At, and in our tests on ten ionic halides to which it gave 4 to 6 eV, HSE06 was 1.1 to 2.6 eV narrower than the measured band gap."}, "notes": ["HSE06's band edges were sought on its k-mesh, at points where the ground state's bands lie at or near their edges, and where its own levels pointed to a narrower gap. So a place that symmetry doesn't fix is usually taken from those bands, and is only rough.", "The change that spin–orbit coupling makes to the gap is from HSE06 made self-consistent with it.", "Coordinates of k are in the reciprocal axes of the conventional cell.", "The remaining notes are on the crystal's structure and ground state.", "Nearly all the compounds of At from which the hull is built are copies of like elements' compounds, so a missing competing phase is likelier than usual.", "Spin–orbit coupling, left out unless a result names it, is strong in At. In our r²SCAN tests it raised four astatides' formation energies by 0.2 eV per At atom, lowered KAtF₄'s by as much, and narrowed the astatides' gaps by up to 0.9 eV."], "structure": {"cell": {"a": 4.82, "b": 14.055, "c": 4.976}, "sites": [["Li", "4c", 0, 0.245, 0.25], ["H", "8f", 0, 0.4396, 0.6751], ["At", "4c", 0, 0.8579, 0.25]], "relaxed_in": "r²SCAN+rVV10", "starting_structure": "a guess, made by putting other elements into another crystal's structure, with its cell estimated from like compounds, by learned potentials and a fit to DFT's volumes"}, "values": {"band_gap_eV": 5.13, "gap_type": "indirect", "valence_top_at": "near k = (0.17, 0, 0)", "conduction_bottom_at": "near k = (0, 1, 0.33)", "least_direct_gap_eV": 5.33, "least_direct_gap_at": "near k = (0.28, 0, 0)", "band_gap_with_spin_orbit_eV": 4.33, "least_direct_gap_with_spin_orbit_eV": 4.59}, "ground_state": {"method": "r²SCAN+rVV10", "program": "dft", "energy_above_hull_meV_per_atom": 18, "band_gap_eV": 4.72, "band_gap_with_spin_orbit_eV": 4.0, "magnetic_order": "none"}, "run_times": {"this_property": ["HSE06 single point with band energies, 2 runs (8 atoms, 36 k-points): 10 s (bands at 2 k-points) and 12 s (bands at 8 k-points) on 16 vCPUs (Intel Xeon).", "HSE06+SOC single point with band energies (8 atoms, 36 k-points, bands at 2 k-points): 88 s on 16 vCPUs (Intel Xeon).", "Together these used 29 vCPU-minutes."]}}